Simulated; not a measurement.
{"formula": "NbMnFeGe", "space_group": "F-43m", "property": "altermagnetism and spin splitting", "method": {"name": "r²SCAN", "program": "dft", "known_error": "Its classing of a given order agreed with a second analysis for all 137 antiferromagnets in our tests, so it is as sure as the calculated order and structure."}, "notes": ["The remaining notes are on the crystal's structure and ground state.", "r²SCAN puts the magnetic metals Cr, Fe and Co too low in energy beside many of their compounds, so one that has been made can seem unstable, most of all where that element is among its competing phases.", "r²SCAN can give a metal moments that are too large, or that the real one lacks, and can choose the wrong order."], "caution": "The crystal's structure or ground state is in some doubt; see the notes after the results.", "structure": {"cell": {"a": 6.023}, "sites": [["Nb", "4a", 0, 0, 0], ["Mn", "4c", 0.25, 0.25, 0.25], ["Fe", "4d", 0.75, 0.75, 0.75], ["Ge", "4b", 0.5, 0.5, 0.5]], "relaxed_in": "r²SCAN", "starting_structure": "a calculated one from the Open Quantum Materials Database"}, "values": {"is_altermagnet": false, "largest_spin_moment_within_a_sphere_μB": 2.51}, "ground_state": {"method": "r²SCAN", "program": "dft", "energy_above_hull_meV_per_atom": 267, "magnetic_order": "antiferromagnetic"}, "notes_on_the_results": {"notes": ["In the calculated order, spins are opposed in 1/3 of the Fe–Mn pairs at 3.01 Å and in 2/3 of the Fe–Fe pairs at 4.26 Å. The real crystal's pattern can be another.", "It isn't an altermagnet, since a translation takes one spin's atoms to the other's, which makes the two spins' bands the same at every k-point. None of the orders that were searched is one.", "The remaining notes are on the crystal's structure and ground state.", "In its magnetic order, a distortion strains the crystal by up to 1.4%, which is averaged out in the structure that is given."]}}